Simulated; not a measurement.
{"formula": "Cu2CdSnTeSe3", "space_group": "Cm", "property": "dielectric response", "method": {"name": "r²SCAN perturbation theory for the field, and r²SCAN+rVV10 finite displacements for the vibrations, at 0 K", "program": "dft", "known_error": "In our tests against measurements, in r²SCAN, electronic permittivities were typically 5% off (81 crystals)."}, "notes": ["HSE06, or a U, can also open a gap in a crystal that is really a metal, and an insulator's response then doesn't apply to it.", "The remaining notes are on the crystal's structure and ground state.", "The ground state's two gaps alone don't show whether spin–orbit coupling has inverted the bands.", "r²SCAN+rVV10 puts Cu's and Ag's filled d levels too high, so such a compound's gap is typically 0.6 to 1.1 eV too narrow, and can close."], "structure": {"cell": {"a": 8.385, "b": 8.365, "c": 7.141, "beta": 125.45}, "sites": [["Cu", "4b", 0, 0.237, 0], ["Cd", "2a", 0.4948, 0, 0.4763], ["Sn", "2a", 0.98, 0, 0.4839], ["Te", "2a", 0.383, 0, 0.777], ["Se", "2a", 0.8825, 0, 0.7668], ["Se", "4b", 0.352, 0.257, 0.2074]], "relaxed_in": "r²SCAN+rVV10", "starting_structure": "a calculated one from the Open Quantum Materials Database"}, "values": {"static_permittivity": null, "electronic_permittivity": null, "ionic_permittivity": null, "refractive_index": null, "principal_refractive_indices": null, "birefringence": null, "reflectance_below_the_gap": null, "electronic_polarisability_Å3_per_formula_unit": null, "static_permittivity_tensor": null, "electronic_permittivity_tensor": null, "born_charges_e": null, "infrared_active_frequencies_cm-1": null, "permittivity_that_each_adds": null, "other_optical_frequencies_cm-1": null, "highest_polar_longitudinal_frequency_cm-1": null}, "ground_state": {"method": "r²SCAN+rVV10", "program": "dft", "energy_above_hull_meV_per_atom": 21, "magnetic_order": "none"}, "notes_on_the_results": {"notes": ["No permittivity is given. In r²SCAN+rVV10 the crystal has no gap, so it screens a steady field completely.", "The crystal has no gap in r²SCAN+rVV10, and a separate run found one of 0.60 eV in HSE06. Band gap in HSE06, with spin–orbit coupling: 0.50 eV, against 0.60 eV without it."]}}